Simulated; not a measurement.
{"formula": "Ca2Rh4InGe3", "space_group": "P-4m2", "property": "relaxed structure and formation energy", "method": {"name": "r²SCAN", "program": "dft", "known_error": "On alloys and other crystals with few anions or none in our tests, it missed measured formation enthalpies by 0.05 eV per atom and volumes by 1.5% on average. Its competing phases and elements may have used any of our builds. Put on one zero, their energies agreed within 0.13 meV per atom in nine of ten, but about one magnetic run in fifty ended in another state."}, "notes": ["A learned potential took the relaxation's first steps, and DFT finished it. No distortion of lower symmetry was looked for, except any that an order of spins or orbitals brings, so the crystal may be unstable against one.", "The hull is built from a list of measured and predicted phases of these elements, in the same method. Most of those were relaxed by a learned potential and then loosely by DFT, which in a few left the potential's cell as it was.", "In our tests the cohesive energies of 22 transition metals missed by 0.4 eV per atom on average, and a compound carries its elements' errors in proportion.", "The states at the Fermi level are averaged over about 0.1 eV.", "A label such as Rh1 counts that element's sites, in the structure's order.", "The formation energy is relative to fcc Ca, fcc Rh, tetragonal In and diamond Ge.", "Our list of phases has no other structure of this formula, so none was compared."], "structure": {"cell": {"a": 4.216, "c": 10.43}, "sites": [["Ca", "2g", 0, 0.5, 0.2418], ["Rh", "1a", 0, 0, 0], ["Rh", "1b", 0.5, 0.5, 0], ["Rh", "2g", 0, 0.5, 0.6463], ["In", "1c", 0.5, 0.5, 0.5], ["Ge", "1d", 0, 0, 0.5], ["Ge", "2g", 0, 0.5, 0.8785]], "relaxed_in": "r²SCAN", "before_relaxation": {"source": "a calculated one from the Alexandria database", "space_group": "P-4m2", "cell": {"a": 4.251, "c": 10.533}, "sites": [["Ca", "2g", 0, 0.5, 0.2398], ["Rh", "1a", 0, 0, 0], ["Rh", "1b", 0.5, 0.5, 0], ["Rh", "2g", 0, 0.5, 0.6466], ["In", "1c", 0.5, 0.5, 0.5], ["Ge", "1d", 0, 0, 0.5], ["Ge", "2g", 0, 0.5, 0.8784]]}}, "values": {"formation_energy_eV_per_atom": -0.742, "energy_above_hull_meV_per_atom": 52, "cohesive_energy_eV_per_atom": 4.74, "band_gap_eV": 0.0, "states_at_fermi_level_per_eV_per_atom": 0.42, "unenhanced_sommerfeld_coefficient_mJ_per_K2_per_mol_of_atoms": 0.99, "density_g_per_cm3": 7.38, "volume_Å3_per_atom": 18.54, "magnetic_order": "none", "dimensions_of_bonding": 3, "is_polar": false, "nearest_neighbours_Å": {"Rh–Ge": 2.42, "Rh–In": 2.6, "Ca–Rh": 3.2}, "neighbours": {"Ca": "8 Rh (4 at 3.20 and 4 at 3.29 Å), 6 Ge (4 at 3.23 and 2 at 3.42 Å) and 2 In at 3.42 Å [1 more Ge at 3.79 Å]", "Rh1 and Rh2": "4 Ge at 2.46 Å, 4 Rh at 2.98 Å and 4 Ca at 3.29 Å", "Rh3": "3 Ge (1 at 2.42 and 2 at 2.60 Å), 2 In at 2.60 Å and 4 Ca at 3.20 Å", "In": "4 Rh at 2.60 Å, 4 Ge at 2.98 Å and 4 Ca at 3.42 Å [distorted cuboctahedron]", "Ge1": "4 Rh at 2.60 Å, 4 In at 2.98 Å and 4 Ca at 3.42 Å [distorted cuboctahedron]", "Ge2": "5 Rh (1 at 2.42 and 4 at 2.46 Å) and 4 Ca at 3.23 Å [1 more Ca at 3.79 Å]"}, "shortest_distances_of_other_pairs_Å": {"Ge–Ge": 3.91}, "lowest_mixture_of_other_formulas": [{"formula": "CaRh2Ge2", "space_group": "I4/mmm", "share_of_atoms": 0.667, "formation_energy_eV_per_atom": -0.867, "structure_is_from": "the Materials Project"}, {"formula": "Ca2Rh5InGe2", "space_group": "P4/mbm", "share_of_atoms": 0.167, "formation_energy_eV_per_atom": -0.691, "structure_is_from": "Alexandria"}, {"formula": "CaRhIn2", "space_group": "Pnma", "share_of_atoms": 0.133, "formation_energy_eV_per_atom": -0.633, "structure_is_from": "the Materials Project"}, {"formula": "RhIn", "space_group": "Pm-3m", "share_of_atoms": 0.033, "formation_energy_eV_per_atom": -0.515, "structure_is_from": "the Materials Project"}], "energy_above_that_mixture_meV_per_atom": 52}, "notes_on_the_results": {"notes": ["No lower state came from starting with parallel or opposed spins."]}, "run_times": {"relaxation_and_ground_state": ["The learned potential PET-MAD, first guess at the structure, which DFT may not use (10 atoms): 15 s on 4 vCPUs (AMD EPYC).", "r²SCAN single point, 8 runs (10 atoms): from 9 s (196 k-points, light settings) to 42 s (196 k-points, spin-polarised, light settings) on 4 vCPUs (AMD EPYC), summing to 2.8 min.", "r²SCAN single point, 4 runs (20 atoms, spin-polarised, light settings): from 19 s (98 k-points) to 29 s (108 k-points) on 16 vCPUs (AMD EPYC), summing to 95 s.", "r²SCAN relaxation (10 atoms, 196 k-points, 5 steps): 21 s on 4 vCPUs (AMD EPYC).", "r²SCAN single point with band energies (10 atoms, 256 k-points, bands at 126 k-points): 9 s on 16 vCPUs (AMD EPYC).", "Together these used 41 vCPU-minutes."]}}